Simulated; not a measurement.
{"formula": "Li2Pb3USe6", "space_group": "C2/m", "property": "magnetic ordering temperature, exchange couplings and magnons", "method": {"name": "r²SCAN+rVV10 fit to collinear orders' energies, with a classical Monte Carlo", "program": "The DFT code and UppASD 6.0.2", "known_error": "Our tests had too few crystals with such spins to give its error."}, "notes": ["These values belong to the calculated collinear order, which may well not be the real one, and another order would have others.", "The couplings are from the energies of collinear orders, with the relaxed crystal held. 10 runs were made, in cells of up to 24 atoms. The k-meshes have 30 to 32 points.", "The Curie–Weiss temperature is much rougher than an ordering temperature, and can have the wrong sign where couplings compete.", "With the same couplings, quantum spins S would have mean-field and Curie–Weiss temperatures (S + 1)/S times as large as these classical ones.", "The remaining notes are on the crystal's structure and ground state.", "A partly filled 5f shell has several states in r²SCAN, and a calculation can end in one that is up to 0.1 eV per atom above the lowest, with another gap and another ranking of the magnetic orders.", "The ground state's moments on uranium are the spins alone, without the orbital moments that spin–orbit coupling brings. The real moments on uranium, and their order, may be quite different, or they may vanish.", "r²SCAN puts the filled 5f levels of uranium too high and the empty ones too low, so the real gap may be much wider than r²SCAN's.", "r²SCAN+rVV10 can choose the wrong magnetic order, or give one to a crystal that really has none."], "caution": "Some of these results are doubtful; see the notes after them.", "structure": {"cell": {"a": 7.18, "b": 12.425, "c": 7.395, "beta": 108.55}, "sites": [["Li", "4g", 0, 0.172, 0], ["Pb", "2c", 0, 0, 0.5], ["Pb", "4h", 0, 0.3343, 0.5], ["U", "2b", 0, 0.5, 0], ["Se", "4i", 0.2521, 0, 0.2367], ["Se", "8j", 0.2394, 0.337, 0.2234]], "relaxed_in": "r²SCAN+rVV10", "starting_structure": "a calculated one from the Alexandria database"}, "values": {"neel_temperature_K": null}, "ground_state": {"method": "r²SCAN+rVV10", "program": "dft", "energy_above_hull_meV_per_atom": 24, "magnetic_order": "antiferromagnetic", "kind_of_order_is_decided_in_this_method": false}, "notes_on_the_results": {"notes": ["The fit is too poor for any of the figures below to be given as a value. Such a misfit comes from couplings of more than two spins, from orbitals that are filled differently in different orders, or from longer couplings than could be fitted.", "They are fitted to E = −Σ J e·e over pairs of unit vectors, so a positive J favours parallel spins. There are 4 couplings, out to 8.5 Å, which take in those of longer bonds. Of the couplings, 3 are too small to tell from none, and taken as none. The fit misses the energies by 0.32 meV per spin, where those energies span 0.80 meV per spin. The spins are U 2.0 μB, by the orders' net moments. Spin–orbit coupling is left out, and the functional describes the f moments of U badly, so what follows may be far from the truth.", "The chief couplings in meV, each with the first atom's number of such neighbours and how their spins lie: U–U −0.12 (2 at 7.40 Å, opposed).", "All of one atom's couplings add up to: U +0.23 meV. In such a sum each counts as positive where it favours this order. In the model, parallel spins lie 0.23 meV per spin above this order, with the structure held.", "In the model this order is stable against every small turn, so no spiral, canting or other order lies lower.", "In a classical Monte Carlo (UppASD) it orders at 0.03 K, against 0.91 K in mean field. Its couplings of over a twentieth of the strongest join the spins only into chains. The Monte Carlo's figure then rests on what little holds the order together, and on the shape of the sample that was simulated, so it isn't given as a value. Whether and where the real crystal orders would also depend on quantum fluctuations and on the anisotropy, which is left out. The Curie–Weiss temperature is −0.91 K for these classical spins.", "Magnons, by UppASD's linear spin-wave theory without anisotropy: their band is 0.23 meV wide, and long waves travel at 0.26 km/s in the fastest direction. The long waves' speed in the slowest direction couldn't be settled.", "The remaining notes are on the crystal's structure and ground state.", "The magnetic order is undecided, since the lowest states are too close to rank with confidence. The spins lie 7.2 Å or more apart and hardly couple, so they would be paramagnetic at all but the lowest temperatures.", "The gap depends on the order: in r²SCAN+rVV10 and on the same k-points, another state, with a net moment of 2.0 μB per formula unit, has a gap that is 0.23 eV narrower.", "The ground state's band edges weren't searched for again with spin–orbit coupling, so its gap with that may be too wide."]}, "run_times": {"this_property": ["r²SCAN+rVV10 single point, 10 runs (24 atoms, spin-polarised): from 18 s to 53 s (both of those: 32 k-points) on 16 vCPUs (Intel Xeon), summing to 5.3 min.", "UppASD, classical Heisenberg Monte Carlo temperature scan with the model's ground state and spin waves (2 spins and 2 couplings per cell, supercells of some thousands of spins): 18 s on 16 vCPUs (Intel Xeon).", "Together these used 90 vCPU-minutes."]}}